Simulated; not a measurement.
{"formula": "V5Ge3", "space_group": "P6_3/mcm", "property": "surface energy and work function", "of": {"face": "(1 0 -1 0)", "termination": "Ge, with V at 0.37 Å beneath it as cut"}, "method": {"name": "r²SCAN on a slab", "program": "dft", "known_error": "In our r²SCAN tests on four faces of Fe and Ni, work functions were 0.25 to 1.0 eV too low, and Fe's mean surface energy matched measurement; other magnets' are untested."}, "notes": ["Those differ slightly, which adds to the error of any difference between the runs, and can by itself fail a check.", "The slab was started in the crystal's magnetic order, and no other was tried at the face.", "The surface stress is rough: in our test on one face of a metal, it went from 0.8 to 1.9 N/m with the mesh and the thickness.", "The moments are sizes, for each element's outermost atoms, however deep those lie. Each is within a sphere whose radius is about 0.4 of its atom's shortest bond, so a change in that bond at the face changes the value by that alone.", "The cut breaks 33.1 V–Ge (2.56 to 2.64 Å) and 22.1 V–V (3.03 to 3.07 Å) bonds per nm², for the two new faces together.", "The slab is bare and stoichiometric. A learned potential (PET-OMat) chose its cut and starting positions, from which r²SCAN relaxed it, with its middle held. A reconstruction may have been missed, and no other thickness was tried.", "The remaining notes are on the crystal's structure and ground state.", "A real form can lie above another if it is made at high pressure or temperature. DFT can also misrank two forms, as r²SCAN puts rutile above anatase, and hcp Co above bcc.", "r²SCAN can give a metal moments that are too large, or that the real one lacks, and can choose the wrong order."], "caution": "The crystal's structure or ground state is in some doubt; see the notes after the results.", "values": {"surface_energy_J_per_m2": 2.0, "work_function_eV": 4.83, "tensile_surface_stress_averaged_over_directions_N_per_m": 2.9, "outer_atoms_move_out_from_slab_middle_A": {"Ge": 0.07}, "moment_within_spheres_of_topmost_atoms_μB": {"V": 1.3}, "their_moment_within_spheres_in_the_crystal_μB": {"V": 0.89}}, "structure": {"cell": {"a": 7.296, "c": 4.973}, "sites": [["V", "4d", "1/3", "2/3", 0], ["V", "6g", 0.2503, 0, 0.25], ["Ge", "6g", 0.6103, 0, 0.25]], "relaxed_in": "r²SCAN", "starting_structure": "a calculated one from the Materials Project", "slab": {"atoms": 32, "thickness_A": 12.7, "surface_cell": {"a": 4.97, "b": 7.29, "gamma": 89.7}}}, "ground_state": {"method": "r²SCAN", "program": "dft", "energy_above_hull_meV_per_atom": 39, "magnetic_order": "ferrimagnetic"}, "notes_on_the_results": {"notes": ["The remaining notes are on the crystal's structure and ground state.", "The crystal lies 39 meV per atom above another structure of this formula, one from the Materials Project in space group I4/mcm.", "A non-collinear magnetic order, of which none was calculated, is likely to be lower.", "In its magnetic order, a distortion strains the crystal by up to 0.6% and shifts atoms by up to 0.03 Å, which is averaged out in the structure that is given."]}, "run_times": {"this_property": ["The learned potential PET-OMat, first guess at the structure, which DFT may not use (16 atoms): 12 s on 4 vCPUs (AMD EPYC).", "The learned potential PET-OMat, screening and relaxations of candidate slabs, 3 runs (at most 96 atoms): from 71 s (1 face) to 5.1 min (11 faces) on 16 vCPUs, summing to 8.0 min.", "r²SCAN relaxation in a fixed cell, with its SCF unconverged, 2 runs (48 atoms, 25 k-points, spin-polarised, cell with vacuum): 30 min and 52 min (2 steps) on 16 vCPUs (AMD EPYC).", "r²SCAN relaxation in a fixed cell, 2 runs (48 atoms, 25 k-points, spin-polarised, cell with vacuum): 1.8 h (9 steps) and 4.9 h (11 steps) on 32 vCPUs.", "r²SCAN relaxation in a fixed cell, 3 runs (48 atoms, 25 k-points, spin-polarised, cell with vacuum): from 26 min to 55 min (both of those: 5 steps) on 16 vCPUs (AMD EPYC), summing to 2.1 h.", "r²SCAN single point, 9 runs (spin-polarised): from 72 s (16 atoms, 896 k-points) to 5.1 min (48 atoms, 64 k-points, cell with vacuum) on 16 vCPUs (AMD EPYC), summing to 28 min.", "r²SCAN relaxation in a fixed cell, 2 runs (spin-polarised, cell with vacuum): 3.1 min (32 atoms, 40 k-points, 8 steps) and 4.6 min (48 atoms, 25 k-points, 10 steps) on 16 vCPUs (AMD EPYC).", "r²SCAN single point (48 atoms, 56 k-points, spin-polarised, cell with vacuum): 65 min on 16 vCPUs (AMD EPYC).", "Together these used 298 vCPU-hours.", "These runs were for 7 cuts of its faces together."]}}